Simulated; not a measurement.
{"formula": "Ti8ON3", "space_group": "C2/m", "property": "Bader charges", "method": {"name": "r²SCAN, with Bader's analysis of the density", "program": "our DFT code", "known_error": "In our tests on over 100 crystals, our DFT code's and VASP's mean charges of an element differed by 0.01 e in the median, and by about 0.3 e at most, in perchlorates, where our DFT code's match a calculation with all the electrons."}, "notes": ["Sites are numbered by element in the order of the structure's list, and are given only where an element's atoms differ by 0.05 e or more.", "A Bader charge is not an oxidation state: in a salt it's usually smaller, and in an alloy it also counts how the atoms share the space.", "Our own script averages the atoms' charges, and gives any maximum of the density on a bond between two like atoms of a non-metal or metalloid to those atoms.", "Electrons between the atoms, as in an electride, count as an atom's unless the density has a maximum there."], "values": {"mean_charges_e": {"Ti": 0.88, "O": -1.47, "N": -1.87}, "charges_of_unlike_sites_e": {"Ti1": 0.98, "Ti2": 0.85, "Ti3": 0.85}, "mean_basin_volumes_Å3": {"Ti": 12.9, "O": 10.2, "N": 11.3}}, "structure": {"cell": {"a": 9.54, "b": 5.97, "c": 7.042, "beta": 132.74}, "sites": [["Ti", "4i", 0.2097, 0, 0.6662], ["Ti", "4i", 0.2956, 0, 0.3384], ["Ti", "8j", 0.042, 0.2536, 0.8311], ["O", "2a", 0, 0, 0], ["N", "2b", 0, 0.5, 0], ["N", "4f", 0.25, 0.25, 0.5]], "relaxed_in": "r²SCAN", "starting_structure": "a calculated one from the Alexandria database"}, "ground_state": {"method": "r²SCAN", "program": "our DFT code", "energy_above_hull_meV_per_atom": 20, "magnetic_order": "none"}, "run_times": {"this_property": ["Our DFT code, r²SCAN single point with Bader charges (12 atoms, 648 k-points): 22 s on 16 vCPUs (AMD EPYC)."]}}